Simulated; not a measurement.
{"formula": "InSb", "space_group": "F-43m", "property": "relaxed structure and ground state", "method": {"name": "PBE0", "program": "dft", "in_general": "The crystal is relaxed with density functional theory in a plane-wave PAW code, using PBE0, a hybrid functional with a quarter of exact exchange, with spin. DFT starts from a learned potential's guess (PET-MAD or PET-OMat) where that lies near the starting structure, and from the starting structure too where the guess goes far. A few collinear magnetic orders are tried wherever a moment survives, and the relaxation keeps the starting symmetry unless such an order lowers it. All this is at 0 K, for perfectly ordered crystals, without zero-point energy, spin–orbit coupling, a Hubbard U or long-range dispersion forces. Here r²SCAN relaxes each crystal first and searches its magnetic orders. PBE0 then relaxes it again on a coarser k-mesh, and its energy is corrected to the usual mesh by the change that r²SCAN shows between the two. In HSE06, where we tested it, that leaves an error of about 2 meV per atom in an insulator, and up to 20 in a metal. Where both functionals give a crystal no moments and a gap of over 0.15 eV, and r²SCAN shows that the coarser mesh displaces its structure, that is corrected in the same way.", "caveats": ["PBE0 is meant for wide gaps. In our tests, those that it put under 5 eV were 0.5 eV too wide on average, though ZnO's and AgCl's were a little too narrow."]}, "structure": {"cell": {"a": 6.538}, "sites": [["In", "4a", 0, 0, 0], ["Sb", "4c", 0.25, 0.25, 0.25]], "relaxed_in": "PBE0", "starting_structure": "a measured one from the Crystallography Open Database", "before_relaxation": {"space_group": "F-43m", "cell": {"a": 6.487}, "sites": [["In", "4a", 0, 0, 0], ["Sb", "4c", 0.25, 0.25, 0.25]]}}, "values": {"volume_Å3_per_atom": 34.93, "density_g_per_cm3": 5.62, "formation_energy_eV_per_atom": -0.252, "band_gap_eV": 0.85, "least_direct_gap_eV": 0.85, "magnetic_order": "none"}, "measured": ["Measured at an unlisted temperature: a = 6.478 Å (Wyckoff, Crystal Structures, volume 1, 1963; COD 9008853). The relaxed volume is 2.8% larger.", "The calculation began from the structure of COD 1538815 (Kolm et al., Physical Review 108, 965, 1957)."], "notes_on_the_results": {"notes": ["Relaxed InSb: space group F-43m, 2 atoms in the primitive cell, 34.93 Å³ per atom, 5.62 g/cm³", "Neighbours: In has 4 Sb at 2.83 Å [tetrahedron]. Sb has 4 In at 2.83 Å [tetrahedron].", "Formation energy: −0.252 eV per atom, from tetragonal In (space group I4/mmm) and rhombohedral Sb (space group R-3m).", "Magnetism: no moments.", "r²SCAN had relaxed the crystal to 35.23 Å³ per atom.", "Band gap (PBE0): 0.85 eV, direct, at Γ. On this structure r²SCAN's gap is 0.07 eV, and direct. PBE0 is meant for wide gaps. In our tests, those that it put under 5 eV were 0.5 eV too wide on average, though ZnO's and AgCl's were a little too narrow."]}, "run_times": {"this_calculation": ["r²SCAN single point, 5 runs (2 atoms): from 2 s (9×9×9 k-mesh, light settings) to 5 s (15×15×15 k-mesh) on 4 vCPUs (Intel Xeon), summing to 17 s.", "r²SCAN relaxation, 3 runs (2 atoms): from 6 s (11×11×11 k-mesh, 2 steps) to 13 s (11×11×11 k-mesh, 4 steps) on 4 vCPUs (Intel Xeon), summing to 28 s.", "PBE0 relaxation (2 atoms, 9×9×9 k-mesh, 4 steps): 3.9 min on 16 vCPUs (Intel Xeon).", "r²SCAN single point with band energies, 3 runs (2 atoms, 9×9×9 k-mesh): from 2 s (bands at 2 k-points) to 4 s (bands at 108 k-points) on 4 vCPUs (Intel Xeon), summing to 8 s.", "PBE0 single point (2 atoms, 6×6×6 k-mesh): 17 s on 16 vCPUs (Intel Xeon).", "PBE0 single point with band energies (2 atoms, 6×6×6 k-mesh, bands at 2 k-points): 7 s on 16 vCPUs (Intel Xeon).", "Together these used 73 vCPU-minutes."]}}